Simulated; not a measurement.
{"formula": "ZnMn4S8", "space_group": "F-43m", "property": "orbital make-up of the electronic states", "method": {"name": "r²SCAN, with Löwdin's projections of the states", "program": "our DFT code", "known_error": "In our tests on 61 crystals, our DFT code and VASP agreed within 0.05 eV on a centre and 1 point on a share nine times in ten, but another choice of orbitals often changes a share by 10 to 60% of itself, and typically moves a centre by 0.1 eV, or by 0.3 for an early metal's d and 0.7 for a metal's p."}, "notes": ["Our DFT code projects the states on free atoms' orbitals, made orthogonal by Löwdin's method, and our own script averages over energy, so counts and shares are approximate.", "A shell's centre is the mean energy of the middle 80% of its filled states, over all its element's atoms, and its marks are the means around their 10% and 90% points. Its count includes its share of the bonds, so a formally empty shell has one too.", "In our tests against measurement (in arXiv:1505.05245 and arXiv:2007.11150), r²SCAN put the d states of Zn and Cd 1.6 to 3.2 eV too high.", "Energies are from the Fermi level, and states are counted down to −12 eV, or −17 for Zn 3d and S 3p. A shell may have gaps between its marks, so its centre is a mean and needn't be a level. Weight in a distant band can pull a mark far out, and the centre too.", "Densities of states are of both spins, and are converged to about 5%, except beside narrow peaks and in dips. Those at the Fermi level are averaged over about 0.1 eV, so beside a steep edge they take in its tail.", "The rest of the states lies in shells that aren't named, such as most elements' outer s, or in no orbital, as between the atoms. Most metals' empty p shells aren't projected on, so their neighbours' counts and shares take in part of that weight.", "The remaining notes are on the crystal's structure and ground state.", "Without a U, r²SCAN can turn an insulating sulfide or selenide with moments into a metal, as r²SCAN did GaV₄S₈ in our tests, though most such metals had no gap in HSE06 either.", "r²SCAN can give a metal moments that are too large, or that the real one lacks, and can choose the wrong order."], "caution": "The crystal's structure or ground state is in some doubt; see the notes after the results.", "structure": {"cell": {"a": 9.895}, "sites": [["Zn", "4a", 0, 0, 0], ["Mn", "16e", 0.381, 0.381, 0.381], ["S", "16e", 0.1348, 0.1348, 0.1348], ["S", "16e", 0.619, 0.619, 0.619]], "relaxed_in": "r²SCAN", "starting_structure": "a calculated one from the Alexandria database"}, "values": {"filled_shells": {"Zn 3d": {"electrons_per_atom": 10.0, "centre_eV": -7.33, "lower_mark_eV": -7.6, "upper_mark_eV": -6.4}, "Mn 3d": {"electrons_per_atom": 5.2, "centre_eV": -3.9, "lower_mark_eV": -5.4, "upper_mark_eV": -2.1}, "S 3p": {"electrons_per_atom": 4.7, "centre_eV": -3.62, "lower_mark_eV": -5.9, "upper_mark_eV": -1.5}}, "states_at_the_fermi_level_per_eV_per_atom": 0.33, "mean_states_per_eV_per_atom_in_ranges_from_the_fermi_level": {"−1.5 to 0 eV": 0.25, "−0.3 to 0 eV": 0.34, "0 to 0.3 eV": 0.28, "0 to 1.5 eV": 0.62}, "shares_at_the_fermi_level_percent": {"S 3p": 58, "Mn 3d": 35, "the rest": 6}, "states_at_the_fermi_level_per_eV_per_atom_of_its_element": {"Zn 3d": 0.007, "Mn 3d": 0.38, "S 3p": 0.31}}, "ground_state": {"method": "r²SCAN", "program": "our DFT code", "energy_above_hull_meV_per_atom": 32, "magnetic_order": "ferromagnetic"}, "notes_on_the_results": {"notes": ["Within 1.5 eV of the Fermi level the density of states, per eV and atom and averaged over about 0.1 eV, is highest (0.95) at +0.90 eV. Within 1.5 eV of the Fermi level it is lowest (0.051) at −0.65 eV.", "The remaining notes are on the crystal's structure and ground state.", "Learned potentials relaxed some other structures of this formula and put them higher, and DFT didn't calculate them, so one may still be lower."]}, "run_times": {"this_property": ["Our DFT code, r²SCAN single point with density of states (13 atoms, 6×6×6 k-mesh, 12×12×12 k-mesh for the density of states, spin-polarised): 39 s on 16 vCPUs (AMD EPYC)."]}}